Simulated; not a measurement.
{"formula": "Ba2ZnScSe5", "space_group": "Cmc2_1", "property": "relaxed structure and formation energy", "method": {"name": "r²SCAN+rVV10", "program": "dft"}, "notes": ["A learned potential took the relaxation's first steps, and DFT finished it. No distortion of lower symmetry was looked for, except any that an order of spins or orbitals brings, so the crystal may be unstable against one.", "The hull is built from a list of measured and predicted phases of these elements, in the same method. Most of those were relaxed by a learned potential and then loosely by DFT, which in a few left the potential's cell as it was.", "In our tests the cohesive energies of 22 transition metals missed by 0.4 eV per atom on average, and a compound carries its elements' errors in proportion.", "The states at the Fermi level are averaged over about 0.1 eV.", "A label such as Ba1 counts that element's sites, in the structure's order.", "The formation energy is relative to bcc Ba, hcp Zn, hcp Sc (ferromagnetic in r²SCAN+rVV10, unlike the real metal; the moments lower that metal by about 40 meV per Sc atom) and trigonal Se.", "Our list of phases has no other structure of this formula, so none was compared."], "values": {"formation_energy_eV_per_atom": -1.747, "energy_above_hull_meV_per_atom": 84, "cohesive_energy_eV_per_atom": 4.4, "band_gap_eV": 0.0, "states_at_fermi_level_per_eV_per_atom": 0.52, "unenhanced_sommerfeld_coefficient_mJ_per_K2_per_mol_of_atoms": 1.23, "density_g_per_cm3": 5.23, "volume_Å3_per_atom": 27.5, "magnetic_order": "none", "dimensions_of_bonding": 3, "is_polar": true, "nearest_neighbours_Å": {"Zn–Se": 2.39, "Sc–Se": 2.62, "Ba–Se": 3.19}, "neighbours": {"Ba1": "8 Se at 3.22 to 3.72 Å", "Ba2": "8 Se (7 at 3.19 to 3.37 and 1 at 3.95 Å) [1 more Se at 4.32 Å]", "Zn": "4 Se (1 at 2.39, 2 at 2.46 and 1 at 2.55 Å) [ZnSe₄ tetrahedron, angles 100 to 116°]", "Sc": "6 Se at 2.62 to 2.81 Å [ScSe₆ octahedron, angles 82 to 99°]", "Se1": "2 Zn at 2.46 Å (115° apart), 1 Sc at 2.81 Å and 2 Ba at 3.72 and 3.95 Å", "Se2": "2 Sc at 2.72 Å (99° apart) and 3 Ba (2 at 3.29 and 1 at 3.32 Å)", "Se3": "1 Zn at 2.55 Å, 2 Sc at 2.79 Å and 3 Ba (1 at 3.37 and 2 at 3.41 Å)", "Se4": "1 Sc at 2.62 Å and 4 Ba (2 at 3.22 and 2 at 3.24 Å)", "Se5": "1 Zn at 2.39 Å and 4 Ba (2 at 3.19 and 2 at 3.22 Å)"}, "shortest_distances_of_other_pairs_Å": {"Zn–Sc": 3.51, "Ba–Zn": 3.94}, "lowest_mixture_of_other_formulas": [{"formula": "Ba2ZnSe3", "space_group": "Pnma", "share_of_atoms": 0.417, "formation_energy_eV_per_atom": -1.89, "structure_is_from": "the Materials Project"}, {"formula": "BaSc2Se4", "space_group": "Pnma", "share_of_atoms": 0.389, "formation_energy_eV_per_atom": -2.143, "structure_is_by_analogy": true}, {"formula": "BaSe3", "space_group": "P-42_1m", "share_of_atoms": 0.111, "formation_energy_eV_per_atom": -1.266, "structure_is_from": "the Materials Project"}, {"formula": "ZnSe", "space_group": "F-43m", "share_of_atoms": 0.083, "formation_energy_eV_per_atom": -0.828, "structure_is_from": "the Materials Project"}], "energy_above_that_mixture_meV_per_atom": 84}, "structure": {"cell": {"a": 4.158, "b": 18.373, "c": 12.958}, "sites": [["Ba", "4a", 0, 0.1203, 0], ["Ba", "4a", 0, 0.1287, 0.3716], ["Zn", "4a", 0, 0.4401, 0.2563], ["Sc", "4a", 0, 0.2026, 0.675], ["Se", "4a", 0, 0.0501, 0.6556], ["Se", "4a", 0, 0.2989, 0.0391], ["Se", "4a", 0, 0.3083, 0.3174], ["Se", "4a", 0, 0.3451, 0.6833], ["Se", "4a", 0, 0.5013, 0.4194]], "relaxed_in": "r²SCAN+rVV10", "before_relaxation": {"source": "a calculated one from the Alexandria database", "space_group": "Cmc2_1", "cell": {"a": 4.196, "b": 18.904, "c": 13.064}, "sites": [["Ba", "4a", 0, 0.1204, 0], ["Ba", "4a", 0, 0.1277, 0.3755], ["Zn", "4a", 0, 0.4355, 0.2548], ["Sc", "4a", 0, 0.2061, 0.6763], ["Se", "4a", 0, 0.0588, 0.6517], ["Se", "4a", 0, 0.2959, 0.0398], ["Se", "4a", 0, 0.3054, 0.3178], ["Se", "4a", 0, 0.3458, 0.6847], ["Se", "4a", 0, 0.4991, 0.4155]]}}, "notes_on_the_results": {"notes": ["Through its 8 Se, Ba1 shares faces with 3 Ba, edges with 3 Ba, 2 Zn and 3 Sc, and corners with 4 Ba, 2 Zn and 3 Sc. Through its 8 Se, Ba2 shares faces with 3 Ba and 1 Sc, edges with 3 Ba and 2 Sc, and corners with 4 Ba, 5 Zn and 2 Sc. Through its 4 Se, Zn shares edges with 2 Ba and 2 Sc, and corners with 7 Ba and 2 Zn (Zn–Se–Zn 115°). Through its 6 Se, Sc shares a face with 1 Ba, edges with 5 Ba, 2 Zn and 2 Sc, and corners with 5 Ba.", "No lower state came from starting with parallel or opposed spins."], "on_the_method": {"known_error": "On compounds with a large volume per atom in our tests, it missed measured formation enthalpies by 0.06 eV per atom and volumes by 1.7% on average. Its competing phases and elements may have used any of our builds. Put on one zero, their energies agreed within 0.13 meV per atom in nine of ten, but about one magnetic run in fifty ended in another state."}}, "run_times": {"relaxation_and_ground_state": ["The learned potential PET-MAD, first guess at the structure, which DFT may not use (18 atoms): 9 s on 4 vCPUs (Intel Xeon).", "r²SCAN+rVV10 single point (18 atoms, 20 k-points, spin-polarised): 50 s on 4 vCPUs (AMD EPYC).", "r²SCAN+rVV10 single point, 11 runs (18 atoms): from 14 s (80 k-points, light settings) to 34 s (80 k-points, spin-polarised, light settings) on 16 vCPUs (AMD EPYC), summing to 4.9 min.", "r²SCAN+rVV10 relaxation (18 atoms, 80 k-points, 6 steps): 36 s on 16 vCPUs (AMD EPYC).", "r²SCAN+rVV10 single point with band energies (18 atoms, 120 k-points, bands at 122 k-points): 58 s on 16 vCPUs (AMD EPYC).", "Together these used 1.8 vCPU-hours."]}}